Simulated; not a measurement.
{"formula": "Ni2TaIn", "space_group": "P4/mmm", "property": "electric field gradients and quadrupole couplings", "method": {"name": "r²SCAN", "program": "our DFT code", "known_error": "In our tests on 74 crystals, 83 quadrupole couplings of various elements lay typically 10% from the measured ones, and within 25% four times in five, though small ones can be far off."}, "notes": ["The gradients are for atoms at rest. Vzz is the tensor's principal value of largest size. A coupling is the size of eQVzz/h, for the isotope's tabulated quadrupole moment Q (Stone, IAEA, INDC(NDS)-0833, 2021).", "Spin–orbit coupling is left out, which can move the gradients at and beside Ta and In. In our tests it moved some heavy elements' by next to nothing, and Bi's in Bi₂Se₃ by over half.", "The gradient at Ni is less sure than the known error says. In our repeats of gradients over 0.3 × 10²¹ V/m² that passed our other checks, our DFT code's and VASP's sizes differed by over a quarter at 17 of 48 sites of Ni and 12 of 44 of Ir, against 4% of all others."], "caution": "Some of these results are doubtful; see the notes after them.", "structure": {"cell": {"a": 3.137, "c": 6.088}, "sites": [["Ni", "2g", 0, 0, 0.2155], ["Ta", "1c", 0.5, 0.5, 0], ["In", "1d", 0.5, 0.5, 0.5]], "relaxed_in": "r²SCAN", "starting_structure": "a calculated one from the Alexandria database"}, "values": {"sites": {"Ni": {"Vzz_1e21_V_per_m2": -2.74, "asymmetry": 0.0, "isotope": "61Ni", "quadrupole_coupling_size_MHz": 10.7, "highest_NQR_line_MHz": 5.36}, "Ta": {"Vzz_1e21_V_per_m2": 13.5, "asymmetry": 0.0, "isotope": "181Ta", "quadrupole_coupling_size_MHz": 1037, "highest_NQR_line_MHz": 222}, "In": {"Vzz_1e21_V_per_m2": -15.3, "asymmetry": 0.0, "Vzz_axis": "along c (towards a neighbouring Ta)", "isotope": "115In", "quadrupole_coupling_size_MHz": 285, "highest_NQR_line_MHz": 47.5}}}, "ground_state": {"method": "r²SCAN", "program": "our DFT code", "energy_above_hull_meV_per_atom": 85, "magnetic_order": "none"}, "notes_on_the_results": {"notes": ["By Löwdin's projections, In's p orbital along the axis of Vzz holds 1.02 electrons, and the two across it 0.76 each on average. These counts move charge from anions to cations, so they compare only between sites with like neighbours, and to about 0.03 electron. In our tests such counts followed large changes of a gradient, but not always those of about 10%.", "At Ni and Ta, a coarser mesh of k-points may change the gradient by up to a quarter, or by 0.04 × 10²¹ V/m² where it is small.", "The remaining notes are on the crystal's structure and ground state.", "Another structure of this formula, one built by analogy in space group Fm-3m, lies 10 meV per atom below the crystal."]}, "run_times": {"this_property": ["Our DFT code, r²SCAN single point with electric field gradients (4 atoms, 16,250 k-points): 17 s on 16 vCPUs (Intel Xeon).", "Our DFT code, r²SCAN single point with electric field gradients (4 atoms, 6,498 k-points): 38 s on 4 vCPUs (Intel Xeon).", "Our DFT code, r²SCAN single point (4 atoms, 3,584 k-points): 36 s on 4 vCPUs (Intel Xeon).", "Together these used 9.5 vCPU-minutes."]}}